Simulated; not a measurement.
{"formula": "CuSCN", "space_group": "P6_3mc", "property": "Raman spectrum", "method": {"name": "harmonic modes at Γ, from force constants, Born charges and Raman tensors by perturbation theory in r²SCAN, with Placzek's formula for a powder's areas at 532 nm and 300 K, off resonance", "program": "The DFT code, with our own scripts for the modes, their symmetries and their areas", "known_error": "In our tests on 40 insulators, half of 110 measured Raman lines were met within 1.4%, and nine in ten within 7%; the line of largest area was the one that is measured strongest in 8 of 10 crystals (whose spectra we took from memory), and no efficiency was set against a measured one."}, "notes": ["Strongest means of largest area. Widths aren't calculated, and a narrow line may stand taller.", "Only a few kinds of bond are examined in naming a mode's motion, so it may also stretch others.", "Polar modes are given at their transverse frequencies, with only the Raman area that is scattered within about 15 cm⁻¹ of those. Their longitudinal and oblique waves scatter at other frequencies, and are left out of the lines, the total and the shares.", "Copper's filled 3d levels lie too high in r²SCAN, which often makes the gap far too narrow, so the electrons' response may be several times too large.", "Stability away from Γ wasn't calculated.", "The remaining notes are on the crystal's structure and ground state.", "r²SCAN puts Cu's and Ag's filled d levels too high, so such a compound's gap is typically 0.6 to 1.1 eV too narrow, and can close."], "caution": "Some of these results are doubtful; see the notes after them.", "values": {"lines_allowed_by_symmetry": 10, "strongest_line_cm-1": 2197, "strongest_line_percent_of_area": 52, "strongest_line_efficiency_1e-9_per_cm_per_sr": 3400, "total_efficiency_1e-9_per_cm_per_sr": 6400, "lines": [{"frequency_cm-1": 26, "symmetry": "E2", "area_percent_of_strongest": null, "kinetic_energy_and_motion": "Cu 68%, S 29%"}, {"frequency_cm-1": 120, "symmetry": "E1", "area_percent_of_strongest": "<1", "kinetic_energy_and_motion": "N 50%, Cu 30%, C 20%"}, {"frequency_cm-1": 145, "symmetry": "E2", "area_percent_of_strongest": "<1", "kinetic_energy_and_motion": "N 77%, C 22%; turns SCN groups"}, {"frequency_cm-1": 188, "symmetry": "E2", "area_percent_of_strongest": 10, "kinetic_energy_and_motion": "S 62%, Cu 31%"}, {"frequency_cm-1": 205, "symmetry": "E1", "area_percent_of_strongest": 16, "kinetic_energy_and_motion": "S 68%, Cu 18%; turns SCN groups"}, {"frequency_cm-1": 276, "symmetry": "A1", "area_percent_of_strongest": 45, "kinetic_energy_and_motion": "Cu 47%, S 38%"}, {"frequency_cm-1": 420, "symmetry": "E2", "area_percent_of_strongest": 2, "kinetic_energy_and_motion": "C 71%, N 20%; bends SCN groups"}, {"frequency_cm-1": 426, "symmetry": "E1", "area_percent_of_strongest": 6, "kinetic_energy_and_motion": "C 70%, N 24%; bends SCN groups"}, {"frequency_cm-1": 782, "symmetry": "A1", "area_percent_of_strongest": 10, "kinetic_energy_and_motion": "N 39%, S 35%, C 25%; stretches C–S"}, {"frequency_cm-1": 2197, "symmetry": "A1", "area_percent_of_strongest": 100, "kinetic_energy_and_motion": "C 58%, N 42%; stretches C–N"}], "optical_modes_by_where_symmetry_allows_them": {"Raman": "4E2", "Raman and infrared": "3A1 + 3E1", "neither Raman nor infrared": "4B1"}, "mean_electronic_permittivity": 4.59}, "structure": {"cell": {"a": 3.789, "c": 10.915}, "sites": [["Cu", "2b", "1/3", "2/3", 0], ["C", "2b", "1/3", "2/3", 0.2793], ["N", "2b", "1/3", "2/3", 0.1726], ["S", "2b", "1/3", "2/3", 0.4315]], "relaxed_in": "r²SCAN", "starting_structure": "a calculated one from the Materials Project"}, "ground_state": {"method": "r²SCAN", "program": "dft", "energy_above_hull_meV_per_atom": 286, "magnetic_order": "none"}, "notes_on_the_results": {"notes": ["Its lines under 50 cm⁻¹ aren't counted among the strongest, in the shares or in the efficiencies. They lie close to the laser's own line, and their areas go nearly as the inverse square of an unsure frequency. As calculated, and in percent of the strongest line above 50 cm⁻¹, the area is under 1 at 26 cm⁻¹.", "In the vibration at 2197 cm⁻¹, with the largest move of an atom taken as 0.1 Å, the first-order changes of length include +0.18 Å for C–N (1.16 Å long), −0.10 Å for C–S (1.66 Å long) and −0.08 Å for Cu–N (1.88 Å long).", "With a least direct gap of only 2.67 eV in r²SCAN, the Raman strengths are rough, and in our test a gap of 1.2 eV gave ZnO the wrong strongest line. They grow fast as a gap narrows, so any error in the gap shows in them, and a laser of 2.33 eV that is near the real gap, or above it, gives other strengths, by resonance."]}, "run_times": {"this_property": ["r²SCAN DFPT Γ-point phonons, permittivity and Born charges with their ground state (8 atoms, 147 k-points, further k-points of its own for the field's response): 1.9 min on 4 vCPUs (Intel Xeon Platinum 8259CL).", "r²SCAN DFPT Raman tensors and χ⁽²⁾ with their ground state (8 atoms, 108 k-points, 192-point k-mesh for the density and further k-points of its own for the field's response): 35 s on 16 vCPUs (AMD EPYC).", "Together these used 17 vCPU-minutes."]}}